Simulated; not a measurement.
{"step": "CO* → C* + O*", "face": "NiAl(100)", "about": "Part of a network of reactions for the thermal atomic layer deposition of NiAl on itself. The slab was cut from the crystal at rev-vdW-DF2's lattice (a = 2.881 Å), and is 8.6 Å thick, with its lowest 57% of atoms held and Al outermost. In rev-vdW-DF2 its surface energy is 26% above that of the lowest face that was tried, (110), at chemical potentials midway between those of the film's equilibria with its two neighbouring solids. In rev-vdW-DF2's tests of this slab with Cl, CO and an adatom, a finer k-mesh than the energies' moved an energy of adsorption by up to 0.02 eV (1.4%), a wider cell (where the site was the same) by 0.007 eV (0.4%), and more held layers by 0.03 eV (1.9%), where the percentages are of those energies' mean size.", "method": "Plane-wave PAW DFT in our DFT code. rev-vdW-DF2 made the structures and vibrations, from starts that learned potentials proposed, and r²SCAN+rVV10, optB88-vdW and RPBE are single points on those structures. optB88-vdW is close kin to rev-vdW-DF2, so their agreement shows little, and RPBE has no dispersion, so it binds large fragments too weakly. A star marks what is adsorbed. Each fragment is alone in its cell on a clean face, where a film that grows is crowded and rough. Energies are electronic, with no zero-point energy unless they say so. The slab is Al48Ni36, with its lowest 48 atoms held, in a cell of 1.00 nm² by 22.5 Å, with a dipole correction. Its k-mesh is 2×2 shifted for structures and 3×3 shifted for energies, which are extrapolated from a Gaussian smearing of 0.2 eV. Each energy had a search for lower electronic states. rev-vdW-DF2's also tested for a magnet, and the other methods have spin only where it found one. Wavenumbers are with the slab held still, so by the reduced mass the stretch of a bond to one of its atoms is too low, by up to about half where that atom is much the lighter. Reactants and products are each at their lowest found, and apart, from runs that aren't among those timed here. Free molecules and solids were relaxed in rev-vdW-DF2 too, in cells and meshes of their own, and each method has one cutoff for them and the slab. Atoms count as bonded within 1.22 times the sum of their covalent radii plus 0.1 Å, and hollows of different stacking aren't told apart.", "search": "The learned potential PET-MAD began 18 scans and 40 guesses with the bonds half made, and refined the lowest, which it also tried at 24 other places. Another learned potential climbed from 32 copies of the lowest tops. DFT tried 1 of the lowest paths, and a lower one may exist. Moves between sites and conformers are taken to be faster than the step. One calculator jumped between all these structures, which is the likely cause of any warning on its trajectory's energy.", "known_errors": ["Against 15 barriers of small molecules on Ru, Rh, Ir and NiAl, derived from measurements (three are those of functionals that match molecular beams, one of them RPBE), the mean absolute error was 0.41 eV (46% of the mean size) in rev-vdW-DF2, 0.50 (55%) in r²SCAN+rVV10, 0.35 (39%) in optB88-vdW and 0.16 (18%) in RPBE. On average rev-vdW-DF2 put the 7 from the gas 0.56 eV (77%) too low, the 5 splittings on the surface 0.29 eV (31%) too low and the 3 recombinations 0.28 eV (22%) too high. In rev-vdW-DF2, 29 differences between them of over 0.2 eV (0.87 on average) were 58% off, and 86% had the right sign. So rev-vdW-DF2 missed our pass mark (0.2 eV and 25%, with differences under 50% off and 85% right in sign). RPBE met it. Trends between faces are barely tested. No measured case had a halogen, a precursor or a large ligand, or was on Mo or a silicide.", "A random 162 steps were searched again on PET-MAD alone, about three times as hard and from another seed. In rev-vdW-DF2 its top was over 0.1 eV lower (about 14% of a typical barrier) in 24, and that much higher in 11. Only 10 of the lower ones were converged saddles that lead to the products, and those were at most 0.5 eV lower.", "As a test of the program alone, VASP made r²SCAN+rVV10 single points on the same structures for 1099 steps of smaller fragments without spin. Its barriers differed from our DFT code's by a mean 0.004 eV (0.6% of their mean size), and by at most 0.03."], "outcome": "The top is a saddle that was converged on DFT's forces, with a negative curvature along its mode. DFT relaxations from its two sides gave the structures before and after it. Those could stop at 0.05 eV/Å, so either may be a shelf and no true minimum.", "top_above_the_reactants_eV": {"rev-vdW-DF2": 0.45, "r²SCAN+rVV10": 0.53, "optB88-vdW": 0.38, "RPBE": 0.46, "range": "0.15 eV, 33% of their mean size (0.15 eV without RPBE)"}, "top_above_the_free_molecule_eV": {"rev-vdW-DF2": -1.38, "r²SCAN+rVV10": -1.51, "optB88-vdW": -1.46, "RPBE": -0.64, "range": "0.87 eV, 70% of their mean size (0.13 eV without RPBE)", "signs": "agree"}, "reaction_energy_eV": {"rev-vdW-DF2": -1.71, "r²SCAN+rVV10": -1.8, "optB88-vdW": -1.84, "RPBE": -1.76, "range": "0.13 eV, 7% of their mean size (0.13 eV without RPBE)", "signs": "agree"}, "rates": {"about": "By transition-state theory, at kT/h over the highest in free energy of the top and the two sides, with no tunnelling, diffusion or count of equivalent paths. Where two fragments meet, a constant is per site, and is to be multiplied by both coverages. The adsorbate's atoms vibrate harmonically on a rigid slab, with imaginary modes and those under 50 cm⁻¹ raised to that, which understates the entropy of what is loosely bound.", "°C": [200, 300, 400], "forward": {"rev-vdW-DF2_zero_point_change_to_the_top_eV": -0.03, "rev-vdW-DF2_prefactor_over_the_top_at_300_°C_per_s": "6.2e+12", "log10_rate_constant_per_s": {"rev-vdW-DF2": [8.3, 9.1, 9.7], "r²SCAN+rVV10": [7.4, 8.4, 9.1], "optB88-vdW": [9.0, 9.7, 10.1], "RPBE": [8.1, 9.0, 9.6], "range": [1.6, 1.3, 1.0], "range_without_RPBE": [1.6, 1.3, 1.0]}}, "backward": {"rev-vdW-DF2_zero_point_change_to_the_top_eV": -0.02, "rev-vdW-DF2_prefactor_over_the_top_at_300_°C_per_s": "5.1e+12", "log10_rate_constant_per_s": {"rev-vdW-DF2": [-10.1, -6.1, -3.3], "r²SCAN+rVV10": [-11.8, -7.5, -4.5], "optB88-vdW": [-10.8, -6.7, -3.8], "RPBE": [-10.7, -6.6, -3.7], "range": [1.7, 1.4, 1.2], "range_without_RPBE": [1.7, 1.4, 1.2]}}, "from_the_gas": {"about": "Of an ideal gas that is trapped at every collision, and then either leaves or takes this step, on 15 sites a nm².", "collisions_per_site_and_s_at_10_Pa": [15000.0, 14000.0, 13000.0], "log10_chance_per_collision": {"rev-vdW-DF2": [0.0, 0.0, 0.0], "r²SCAN+rVV10": [0.0, 0.0, 0.0], "optB88-vdW": [0.0, 0.0, 0.0], "RPBE": [0.0, 0.0, -0.1], "range": [0.0, 0.0, 0.1], "range_without_RPBE": [0.0, 0.0, 0.0]}}}, "in_rev-vdW-DF2": {"apart": {"CO*": "C to 4 Al and 1 Ni; O to 2 Al", "C*": "C to 4 Al and 1 Ni", "O*": "O to 2 Al"}, "along_the_path": {"before": {"eV_against_the_top_on_the_structures_mesh": -0.44, "parting_C1–O2_Å": 1.48, "bonded": "C to 4 Al and 1 Ni; O to 2 Al"}, "top": {"eV_against_the_top_on_the_structures_mesh": 0.0, "parting_C1–O2_Å": 2.03, "bonded": "C to 4 Al and 1 Ni; O to 2 Al"}, "after": {"eV_against_the_top_on_the_structures_mesh": -2.09, "parting_C1–O2_Å": 4.34, "bonded": "C to 4 Al and 1 Ni; O to 2 Al"}}, "at_the_top": {"bonds_to_the_slab_Å": {"C1–Al(s)": [1.94, 1.94, 2.29, 2.29], "C1–Ni(s)": [2.0], "O2–Al(s)": [1.81, 1.81]}, "bader_charge_e": -3.26, "bader_charges_e": {"C1": -1.85, "O2": -1.4}, "work_function_eV": {"clean": 4.22, "with_it": 4.44}, "d_band_centre_of_the_bonded_atoms_when_clean_eV": -1.98, "largest_move_of_a_slab_atom_Å": 0.2, "wavenumbers_cm-1": "246i 367 405 473 514 675", "structure_Å": "C1 0.00 0.00 0.42; O2 -1.02 -1.53 1.28; Ni(s) -0.21 -0.32 -1.54; Al(s) -0.73 1.76 0.06; Al(s) 1.90 0.00 0.06; Al(s) -2.13 -0.77 0.06; Al(s) 0.11 -2.26 0.06"}}, "notes": ["No barrier was sought between the gas and its adsorbed state."], "run_times": ["a search for a fragment's poses with the learned potential PET-MAD (86 atoms): 147 s on 16 vCPUs (Intel Xeon).", "a search for a step's saddles with the learned potential PET-MAD (86 atoms): 672 s on 16 vCPUs (Intel Xeon).", "rev-vdW-DF2 search for a saddle and its ends in our DFT code, with the learned potential PET-MAD choosing the steps (86 atoms): 1,130 s on 16 vCPUs (Intel Xeon).", "rev-vdW-DF2 relaxation of a slab in our DFT code (84 atoms): 53 s on 16 vCPUs (Intel Xeon).", "rev-vdW-DF2 single point on a slab in our DFT code, with a search for lower electronic states, 3 runs (84 to 86 atoms): 33 to 259 s each on 16 vCPUs (AMD EPYC, Intel Xeon).", "r²SCAN+rVV10 single point on a slab in our DFT code, with a search for lower electronic states, 2 runs (84 to 86 atoms): 87 to 131 s each on 16 vCPUs (AMD EPYC).", "optB88-vdW single point on a slab in our DFT code, with a search for lower electronic states, 2 runs (84 to 86 atoms): 44 to 110 s each on 16 vCPUs (AMD EPYC, Intel Xeon).", "RPBE single point on a slab in our DFT code, with a search for lower electronic states, 2 runs (84 to 86 atoms): 25 to 26 s each on 16 vCPUs (AMD EPYC).", "searches for saddles and their ends with a learned potential, and not DFT (86 atoms): 20 s on one shared H100.", "rev-vdW-DF2 force constants of an adsorbate by finite differences in our DFT code (86 atoms): 145 s on 16 vCPUs (AMD EPYC)."]}